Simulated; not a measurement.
{"formula": "Ba3ZnNb2O9", "space_group": "P-3m1", "property": "infrared spectrum", "method": {"name": "r²SCAN, from the harmonic vibrations at Γ and the Born charges", "program": "dft", "known_error": "In our tests of r²SCAN on 200 measured infrared and Raman lines of 41 crystals, half of the frequencies were within 1.6% and nine in ten within 7%, soft ones worst, but no intensity was compared with a measurement."}, "notes": ["By symmetry, the optical modes are 4A1g + 5Eg, seen in Raman spectra alone; 7A2u + 9Eu, seen in infrared spectra alone; and 2A1u + A2g, seen in neither.", "The lines are at their harmonic, transverse frequencies. Stability away from Γ wasn't calculated. Intensities are areas, averaged over directions and for a mole of the formula as it's written. A relative one has the largest as 100, and is null where symmetry forbids the line. Brackets give the direction of the field that is absorbed. Only the main shares of the kinetic energy are given. A line with no motion named may still stretch bonds.", "The remaining notes are on the crystal's structure and ground state.", "In a wide-gap oxide of Ti, V, Nb, Ta, Mo or W, the gap in r²SCAN is typically 0 to 15% below the measured edge of absorption, by our tests."], "structure": {"cell": {"a": 5.789, "c": 7.11}, "sites": [["Ba", "1a", 0, 0, 0], ["Ba", "2d", "1/3", "2/3", 0.3352], ["Zn", "1b", 0, 0, 0.5], ["Nb", "2d", "1/3", "2/3", 0.8227], ["O", "3e", 0.5, 0, 0], ["O", "6i", 0.1722, 0.8278, 0.6757]], "relaxed_in": "r²SCAN", "starting_structure": "a calculated one from the Materials Project"}, "values": {"infrared_active_lines": 16, "strongest_line_cm-1": 133, "its_intensity_km_per_mol": 5657, "total_intensity_km_per_mol": 19267, "highest_polar_longitudinal_frequency_cm-1": 787, "lines": [{"frequency_cm-1": 96, "symmetry": "A2u (∥ c)", "relative_intensity": 0, "raman_active": false, "kinetic_energy": "Ba 92%"}, {"frequency_cm-1": 99, "symmetry": "Eg", "relative_intensity": null, "raman_active": true, "kinetic_energy": "Ba 92%"}, {"frequency_cm-1": 102, "symmetry": "A1g", "relative_intensity": null, "raman_active": true, "kinetic_energy": "Ba 94%"}, {"frequency_cm-1": 109, "symmetry": "Eu (⊥ c)", "relative_intensity": 2, "raman_active": false, "kinetic_energy": "Ba 90%"}, {"frequency_cm-1": 133, "symmetry": "Eu (⊥ c)", "relative_intensity": 100, "raman_active": false, "kinetic_energy": "O 67%, Ba 25%"}, {"frequency_cm-1": 135, "symmetry": "A2u (∥ c)", "relative_intensity": 7, "raman_active": false, "kinetic_energy": "Ba 48%, O 22%, Nb 18%"}, {"frequency_cm-1": 137, "symmetry": "Eu (⊥ c)", "relative_intensity": 4, "raman_active": false, "kinetic_energy": "Zn 48%, Ba 29%"}, {"frequency_cm-1": 157, "symmetry": "A1u", "relative_intensity": null, "raman_active": false, "kinetic_energy": "O 100%"}, {"frequency_cm-1": 157, "symmetry": "A2u (∥ c)", "relative_intensity": 32, "raman_active": false, "kinetic_energy": "Zn 69%, O 28%"}, {"frequency_cm-1": 166, "symmetry": "Eg", "relative_intensity": null, "raman_active": true, "kinetic_energy": "O 71%, Nb 23%"}, {"frequency_cm-1": 171, "symmetry": "A2g", "relative_intensity": null, "raman_active": false, "kinetic_energy": "O 100%"}, {"frequency_cm-1": 175, "symmetry": "Eu (⊥ c)", "relative_intensity": 28, "raman_active": false, "kinetic_energy": "O 88%"}, {"frequency_cm-1": 210, "symmetry": "Eu (⊥ c)", "relative_intensity": 30, "raman_active": false, "kinetic_energy": "Nb 41%, O 32%, Zn 23%"}, {"frequency_cm-1": 252, "symmetry": "A1u", "relative_intensity": null, "raman_active": false, "kinetic_energy": "O 100%"}, {"frequency_cm-1": 255, "symmetry": "Eu (⊥ c)", "relative_intensity": 13, "raman_active": false, "kinetic_energy": "O 89%"}, {"frequency_cm-1": 267, "symmetry": "A1g", "relative_intensity": null, "raman_active": true, "kinetic_energy": "Nb 74%, O 21%"}, {"frequency_cm-1": 288, "symmetry": "Eg", "relative_intensity": null, "raman_active": true, "kinetic_energy": "O 50%, Nb 49%"}, {"frequency_cm-1": 297, "symmetry": "A2u (∥ c)", "relative_intensity": 34, "raman_active": false, "kinetic_energy": "Nb 50%, O 39%"}, {"frequency_cm-1": 374, "symmetry": "Eg", "relative_intensity": null, "raman_active": true, "kinetic_energy": "O 89%"}, {"frequency_cm-1": 400, "symmetry": "Eu (⊥ c)", "relative_intensity": 0, "raman_active": false, "kinetic_energy": "O 100%"}, {"frequency_cm-1": 422, "symmetry": "A2u (∥ c)", "relative_intensity": 0, "raman_active": false, "kinetic_energy": "O 99%"}, {"frequency_cm-1": 427, "symmetry": "A1g", "relative_intensity": null, "raman_active": true, "kinetic_energy": "O 85%"}, {"frequency_cm-1": 484, "symmetry": "Eu (⊥ c)", "relative_intensity": 16, "raman_active": false, "kinetic_energy": "O 99%", "motion": "stretches Nb–O"}, {"frequency_cm-1": 526, "symmetry": "Eg", "relative_intensity": null, "raman_active": true, "kinetic_energy": "O 88%", "motion": "stretches Nb–O"}, {"frequency_cm-1": 543, "symmetry": "A2u (∥ c)", "relative_intensity": 31, "raman_active": false, "kinetic_energy": "O 95%", "motion": "stretches Nb–O"}, {"frequency_cm-1": 594, "symmetry": "Eu (⊥ c)", "relative_intensity": 42, "raman_active": false, "kinetic_energy": "O 93%", "motion": "stretches Nb–O"}, {"frequency_cm-1": 785, "symmetry": "A1g", "relative_intensity": null, "raman_active": true, "kinetic_energy": "O 94%", "motion": "stretches Nb–O"}, {"frequency_cm-1": 785, "symmetry": "A2u (∥ c)", "relative_intensity": 0, "raman_active": false, "kinetic_energy": "O 100%", "motion": "stretches Nb–O"}]}, "ground_state": {"method": "r²SCAN", "program": "dft", "energy_above_hull_meV_per_atom": 0, "magnetic_order": "none"}, "notes_on_the_results": {"notes": ["The Born charges, as means over directions and each element's atoms, are 2.77 for Ba, 3.14 for Zn, 6.83 for Nb and −2.79 for O."]}, "run_times": {"this_property": ["r²SCAN DFPT Γ-point phonons, permittivity and Born charges with their ground state (15 atoms, 4×4×4 k-mesh, 4×4×4 k-mesh for the density and further k-points of its own for the field's response): 24 s on 16 vCPUs (AMD EPYC)."]}}